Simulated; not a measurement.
{"material": "amorphous B₂Hf₂O₇ on GaP", "family": "amorphous insulators on silicon, germanium and other cubic channels", "design": {"channel": "GaP", "host": "Hf", "guest": "B", "share": 0.5, "nitrogen": 0}, "what": "one periodic stack of amorphous B₂Hf₂O₇ and GaP(001), with two interfaces", "formula": "Ga48Hf24B24O96P40", "method": "A stack is periodic, with two abrupt interfaces on GaP(001), and has no native oxide, interlayer, hydrogen or fixed charge. Both of the channel's faces end in Ga. The insulator has just enough extra anions to take the electrons of the faces' cut bonds. The insulator was melted and quenched between the faces by the learned potential PET-MAD, with every mass set to 25 u, under restraints that keep the channel whole, its back bonds free of anions, the anions apart and the film unpolarised. Then r²SCAN relaxed it for up to about eight steps at one k-point, with the channel's inner planes held, and lined up the two sides by the potentials at their atoms. The insulator's edges are medians over 6 cells of the glass alone, which PET-MAD quenched and r²SCAN relaxed. They are from PBE0 with 1/ε∞ of exact exchange, in one snapshot of PET-MAD's zero-point and 300 K vibrations. The channel's edges are HSE06's at r²SCAN's lattice, with the valence edge raised as spin–orbit coupling raises r²SCAN's. The code is our DFT code, but for the channel's lattice and spin–orbit shift and the glass's ε∞, which are VASP's.", "check_against_measurements": {"summary": "This method failed its check, against internal photoemission from one group on 12 channels and photoemission from seven groups on silicon. Between channels, a change in the insulator's conduction edge over the channel's valence edge was 0.68 eV off (root mean square), where 0.5 was allowed and predicting no change gives 0.70. A change of insulator was 0.69 eV off for electrons, against 0.64, and 0.87 for holes, against 0.92. Without silica, both were about twice as far off as predicting no change. Against internal photoemission, the conduction edges of insulators other than silica lay 0.5 eV too low on silicon, on average, and 0.5 eV too high on germanium. Barriers for holes were 0.7 eV too high on average, and Al₂O₃'s and HfO₂'s on silicon 0.9 to 2.3 eV too high. Nine of the alloy channels weren't compared, SiGe among them. The channel's gap, which the barrier for electrons subtracts, is unchecked, as are the density, the permittivity and the bonds.", "properties": {}}, "caveats": ["The potential feels no long-range field, and it sets where the ions near the interface end up, and so the interface's dipole. Melting eight pairs again in r²SCAN moved their mean barriers by up to 0.7 eV, and the standard errors leave that out.", "A stack has a gap if r²SCAN gives it over 0.3 eV at its one k-point. The others are averaged in, and the mean is unsound if they are the majority.", "By our own rule, a cell is partly crystallised if its cations' strongest Bragg peak is over half a perfect crystal's. Glassy ones have 0.15 to 0.4 of it, and some lie between.", "The hybrid's gaps of these glasses can miss those of real films by about 2 eV either way. Silica's is 9.9 eV against a measured 8.9 (Afanas'ev and Stesmans, 2000)."], "this_stack": {"electron_barrier_ev": 2.189, "hole_barrier_ev": 2.895, "r2scan_gap_at_one_k_point_ev": 2.41}, "mean_of_all_stacks": {"electron_barrier_ev": 2.254, "hole_barrier_ev": 2.831, "percent_with_a_gap": 100.0}, "partly_crystallised": false, "strongest_bragg_peak_of_the_cations": 0.177, "mean_atom_of_the_channel_faces": {"bonds_to_insulator_anions": 2.0, "bonds_to_insulator_cations": 0.0, "bonds_along_the_face": 0.0, "share_with_under_four_bonds": 0.0}, "largest_force_left_ev_angstrom": 0.114, "quench_ps": 13.8, "structure_from_learned_potential": {"lattice_angstrom": [[10.9, 0.0, 0.0], [0.0, 10.9, 0.0], [0.0, 0.0, 32.72]], "sites_fractional": [["Ga", 0.0117, 0.9924, 0.4177], ["Ga", 0.282, 0.2791, 0.4151], ["Ga", 0.0097, 0.5207, 0.417], ["Ga", 0.2321, 0.733, 0.4205], ["Ga", 0.5341, 0.0085, 0.4193], ["Ga", 0.7461, 0.2422, 0.4146], ["Ga", 0.5033, 0.4915, 0.4082], ["Ga", 0.725, 0.707, 0.4195], ["P", 0.1273, 0.379, 0.3782], ["P", 0.3848, 0.1222, 0.3782], ["P", 0.1356, 0.8736, 0.3746], ["P", 0.37, 0.625, 0.3756], ["P", 0.6311, 0.3663, 0.3701], ["P", 0.8834, 0.1216, 0.3767], ["P", 0.6288, 0.8622, 0.3785], ["P", 0.8755, 0.627, 0.3731], ["Ga", 0.0019, 0.2502, 0.3348], ["Ga", 0.2551, 0.0018, 0.3343], ["Ga", 0.0027, 0.7545, 0.3336], ["Ga", 0.2489, 0.5011, 0.3333], ["Ga", 0.4996, 0.2449, 0.3321], ["Ga", 0.753, 0.998, 0.3353], ["Ga", 0.497, 0.7497, 0.3342], ["Ga", 0.7537, 0.5009, 0.332], ["P", 0.125, 0.125, 0.2915], ["P", 0.375, 0.375, 0.2915], ["P", 0.125, 0.625, 0.2915], ["P", 0.375, 0.875, 0.2915], ["P", 0.625, 0.125, 0.2915], ["P", 0.875, 0.375, 0.2915], ["P", 0.625, 0.625, 0.2915], ["P", 0.875, 0.875, 0.2915], ["Ga", 0.0, 0.0, 0.2498], ["Ga", 0.25, 0.25, 0.2498], ["Ga", 0.0, 0.5, 0.2498], ["Ga", 0.25, 0.75, 0.2498], ["Ga", 0.5, 0.0, 0.2498], ["Ga", 0.75, 0.25, 0.2498], ["Ga", 0.5, 0.5, 0.2498], ["Ga", 0.75, 0.75, 0.2498], ["P", 0.125, 0.375, 0.2082], ["P", 0.375, 0.125, 0.2082], ["P", 0.125, 0.875, 0.2082], ["P", 0.375, 0.625, 0.2082], ["P", 0.625, 0.375, 0.2082], ["P", 0.875, 0.125, 0.2082], ["P", 0.625, 0.875, 0.2082], ["P", 0.875, 0.625, 0.2082], ["Ga", 0.0, 0.25, 0.1666], ["Ga", 0.25, 0.0, 0.1666], ["Ga", 0.0, 0.75, 0.1666], ["Ga", 0.25, 0.5, 0.1666], ["Ga", 0.5, 0.25, 0.1666], ["Ga", 0.75, 0.0, 0.1666], ["Ga", 0.5, 0.75, 0.1666], ["Ga", 0.75, 0.5, 0.1666], ["P", 0.125, 0.125, 0.1249], ["P", 0.375, 0.375, 0.1249], ["P", 0.125, 0.625, 0.1249], ["P", 0.375, 0.875, 0.1249], ["P", 0.625, 0.125, 0.1249], ["P", 0.875, 0.375, 0.1249], ["P", 0.625, 0.625, 0.1249], ["P", 0.875, 0.875, 0.1249], ["Ga", 0.0018, 0.0006, 0.0836], ["Ga", 0.2506, 0.2511, 0.0841], ["Ga", 0.9986, 0.5029, 0.0855], ["Ga", 0.2537, 0.7489, 0.0827], ["Ga", 0.5041, 0.9972, 0.0829], ["Ga", 0.7472, 0.2508, 0.0831], ["Ga", 0.5017, 0.5008, 0.0817], ["Ga", 0.7512, 0.7497, 0.0814], ["P", 0.1271, 0.3844, 0.0451], ["P", 0.3779, 0.1268, 0.0441], ["P", 0.1276, 0.8767, 0.0421], ["P", 0.3833, 0.6315, 0.0383], ["P", 0.6185, 0.3687, 0.0398], ["P", 0.882, 0.1311, 0.0425], ["P", 0.6318, 0.8776, 0.0371], ["P", 0.8791, 0.6211, 0.0418], ["Ga", 0.9871, 0.28, 0.0045], ["Ga", 0.2604, 0.9971, 0.0031], ["Ga", 0.0184, 0.7361, 0.0025], ["Ga", 0.2461, 0.508, 0.0015], ["Ga", 0.5111, 0.2251, 0.997], ["Ga", 0.75, 0.0234, 0.0], ["Ga", 0.4828, 0.7798, 0.9949], ["Ga", 0.7602, 0.4826, 0.0027], ["O", 0.5259, 0.7143, 0.9413], ["O", 0.168, 0.4991, 0.8116], ["B", 0.7046, 0.1266, 0.6858], ["O", 0.7343, 0.234, 0.5504], ["O", 0.5082, 0.1868, 0.5157], ["O", 0.8036, 0.7454, 0.8059], ["B", 0.6635, 0.5645, 0.7734], ["O", 0.173, 0.8582, 0.68], ["O", 0.7005, 0.1228, 0.7299], ["B", 0.5887, 0.5969, 0.9414], ["O", 0.7475, 0.7916, 0.8981], ["O", 0.2575, 0.3639, 0.739], ["Hf", 0.6703, 0.129, 0.5], ["O", 0.9885, 0.8015, 0.6484], ["O", 0.0582, 0.8829, 0.8782], ["O", 0.3005, 0.6514, 0.7201], ["O", 0.5945, 0.7896, 0.8321], ["Hf", 0.092, 0.3019, 0.8233], ["O", 0.7724, 0.5063, 0.7636], ["O", 0.564, 0.4396, 0.5027], ["O", 0.9368, 0.8484, 0.5298], ["Hf", 0.1562, 0.6717, 0.6854], ["O", 0.6679, 0.5888, 0.8174], ["O", 0.2028, 0.1786, 0.7073], ["O", 0.571, 0.9938, 0.9134], ["B", 0.2671, 0.1762, 0.5984], ["O", 0.9483, 0.8675, 0.4472], ["B", 0.7667, 0.6189, 0.63], ["O", 0.772, 0.6989, 0.4745], ["Hf", 0.0099, 0.7693, 0.585], ["O", 0.3858, 0.5268, 0.803], ["O", 0.0647, 0.2644, 0.9554], ["O", 0.6462, 0.1407, 0.9775], ["O", 0.2227, 0.7105, 0.8138], ["O", 0.4698, 0.258, 0.7045], ["Hf", 0.0504, 0.0864, 0.7273], ["Hf", 0.4383, 0.2178, 0.8333], ["O", 0.5188, 0.971, 0.4745], ["B", 0.1925, 0.122, 0.4695], ["Hf", 0.8086, 0.8822, 0.657], ["O", 0.3103, 0.4289, 0.5372], ["O", 0.7599, 0.2339, 0.8072], ["Hf", 0.2122, 0.8054, 0.8676], ["O", 0.0985, 0.1173, 0.4427], ["O", 0.1537, 0.6429, 0.9786], ["O", 0.6804, 0.0345, 0.7958], ["O", 0.7253, 0.7298, 0.642], ["O", 0.7539, 0.297, 0.469], ["B", 0.1296, 0.6225, 0.9363], ["Hf", 0.7332, 0.4833, 0.4836], ["Hf", 0.9502, 0.7205, 0.4807], ["O", 0.8588, 0.9031, 0.5912], ["O", 0.7252, 0.2366, 0.6693], ["O", 0.6347, 0.3644, 0.7295], ["O", 0.8625, 0.6223, 0.5995], ["O", 0.1637, 0.4326, 0.5909], ["O", 0.5926, 0.326, 0.6026], ["Hf", 0.573, 0.8246, 0.8914], ["B", 0.9075, 0.139, 0.868], ["O", 0.3191, 0.1545, 0.8816], ["O", 0.8353, 0.0361, 0.8713], ["O", 0.2388, 0.2422, 0.5633], ["Hf", 0.3649, 0.9146, 0.4997], ["O", 0.999, 0.999, 0.6744], ["O", 0.2846, 0.4135, 0.9582], ["Hf", 0.867, 0.5413, 0.8195], ["B", 0.6869, 0.7202, 0.8188], ["O", 0.3143, 0.7806, 0.4656], ["O", 0.6977, 0.0208, 0.6646], ["O", 0.4006, 0.8485, 0.7789], ["O", 0.2228, 0.0729, 0.9534], ["Hf", 0.4196, 0.3381, 0.4997], ["O", 0.4921, 0.3535, 0.8713], ["O", 0.3594, 0.9018, 0.5595], ["O", 0.1545, 0.8695, 0.5805], ["O", 0.7664, 0.994, 0.5282], ["O", 0.3852, 0.9074, 0.9752], ["O", 0.4214, 0.2031, 0.95], ["Hf", 0.3198, 0.3454, 0.6786], ["Hf", 0.6128, 0.3857, 0.6634], ["Hf", 0.7013, 0.144, 0.9143], ["Hf", 0.8011, 0.3083, 0.7554], ["O", 1.0, 0.1568, 0.8419], ["O", 0.7908, 0.5081, 0.5412], ["B", 0.6354, 0.0469, 0.7566], ["O", 0.6581, 0.1123, 0.4368], ["O", 0.9309, 0.2157, 0.7289], ["O", 0.6492, 0.3214, 0.9209], ["Hf", 0.3844, 0.0327, 0.9229], ["O", 0.7319, 0.5119, 0.6465], ["O", 0.1874, 0.4851, 0.6619], ["O", 0.0244, 0.9434, 0.7637], ["O", 0.3727, 0.878, 0.8856], ["O", 0.0367, 0.5486, 0.9275], ["B", 0.2386, 0.3703, 0.5642], ["O", 0.8221, 0.8413, 0.7163], ["O", 0.4497, 0.459, 0.6621], ["O", 0.5587, 0.5218, 0.9103], ["O", 0.2289, 0.0262, 0.4928], ["O", 0.1253, 0.6364, 0.6187], ["Hf", 0.9315, 0.7931, 0.7591], ["O", 0.9474, 0.3884, 0.7959], ["B", 0.6902, 0.1372, 0.8198], ["O", 0.2026, 0.677, 0.9079], ["O", 0.2881, 0.334, 0.8224], ["O", 0.912, 0.5131, 0.4621], ["B", 0.257, 0.9423, 0.5796], ["O", 0.2636, 0.2289, 0.4694], ["Hf", 0.4038, 0.674, 0.7666], ["O", 0.9792, 0.6271, 0.5411], ["B", 0.8755, 0.5763, 0.5593], ["O", 0.4144, 0.0478, 0.8084], ["B", 0.1606, 0.5159, 0.6215], ["O", 0.3053, 0.2383, 0.6314], ["O", 0.0146, 0.6531, 0.811], ["B", 0.5301, 0.2932, 0.739], ["O", 0.8735, 0.3841, 0.9759], ["O", 0.1159, 0.3393, 0.8845], ["B", 0.2922, 0.4544, 0.8109], ["B", 0.1353, 0.6215, 0.8107], ["O", 0.6674, 0.585, 0.9721], ["O", 0.5751, 0.6158, 0.7516], ["B", 0.6638, 0.2822, 0.5763], ["O", 0.0292, 0.6745, 0.7268], ["B", 0.847, 0.9224, 0.5487], ["O", 0.0982, 0.6492, 0.443], ["O", 0.6325, 0.5671, 0.4345], ["O", 0.1483, 0.1977, 0.7747], ["O", 0.8167, 0.0157, 0.9481], ["Hf", 0.9565, 0.3896, 0.9175], ["Hf", 0.2341, 0.264, 0.9299], ["B", 0.4457, 0.9649, 0.7795], ["O", 0.8621, 0.4765, 0.8734], ["O", 0.6188, 0.1506, 0.8544], ["B", 0.0621, 0.8927, 0.6666], ["O", 0.4027, 0.3861, 0.4382], ["O", 0.9596, 0.8036, 0.9574], ["O", 0.5278, 0.9946, 0.7473], ["O", 0.5052, 0.2679, 0.7784], ["Hf", 0.8959, 0.8881, 0.9101], ["B", 0.2096, 0.2517, 0.7419], ["O", 0.2539, 0.0521, 0.5994], ["O", 0.8694, 0.2276, 0.8964], ["B", 0.5684, 0.3951, 0.9005]]}, "structure_after_r2scan": {"lattice_angstrom": [[10.9, 0.0, 0.0], [0.0, 10.9, 0.0], [0.0, 0.0, 32.72]], "sites_fractional": [["Ga", 0.0023, 0.9924, 0.4177], ["Ga", 0.2741, 0.2811, 0.414], ["Ga", 0.0024, 0.522, 0.4184], ["Ga", 0.2239, 0.7336, 0.4209], ["Ga", 0.5267, 0.0097, 0.4192], ["Ga", 0.7387, 0.2465, 0.4147], ["Ga", 0.4957, 0.4927, 0.4073], ["Ga", 0.718, 0.7086, 0.4189], ["P", 0.1204, 0.3813, 0.3779], ["P", 0.3787, 0.1227, 0.3783], ["P", 0.1299, 0.8749, 0.3751], ["P", 0.3637, 0.6277, 0.3755], ["P", 0.626, 0.3687, 0.3696], ["P", 0.877, 0.1239, 0.3771], ["P", 0.6236, 0.8639, 0.3784], ["P", 0.8707, 0.6277, 0.3733], ["Ga", 0.9995, 0.2488, 0.3347], ["Ga", 0.2523, 0.0, 0.3342], ["Ga", 0.0004, 0.7531, 0.3337], ["Ga", 0.2463, 0.5, 0.3332], ["Ga", 0.4971, 0.243, 0.3321], ["Ga", 0.7502, 0.9978, 0.3353], ["Ga", 0.495, 0.7488, 0.334], ["Ga", 0.7521, 0.5004, 0.3318], ["P", 0.125, 0.125, 0.2915], ["P", 0.375, 0.375, 0.2915], ["P", 0.125, 0.625, 0.2915], ["P", 0.375, 0.875, 0.2915], ["P", 0.625, 0.125, 0.2915], ["P", 0.875, 0.375, 0.2915], ["P", 0.625, 0.625, 0.2915], ["P", 0.875, 0.875, 0.2915], ["Ga", 0.0, 0.0, 0.2498], ["Ga", 0.25, 0.25, 0.2498], ["Ga", 0.0, 0.5, 0.2498], ["Ga", 0.25, 0.75, 0.2498], ["Ga", 0.5, 0.0, 0.2498], ["Ga", 0.75, 0.25, 0.2498], ["Ga", 0.5, 0.5, 0.2498], ["Ga", 0.75, 0.75, 0.2498], ["P", 0.125, 0.375, 0.2082], ["P", 0.375, 0.125, 0.2082], ["P", 0.125, 0.875, 0.2082], ["P", 0.375, 0.625, 0.2082], ["P", 0.625, 0.375, 0.2082], ["P", 0.875, 0.125, 0.2082], ["P", 0.625, 0.875, 0.2082], ["P", 0.875, 0.625, 0.2082], ["Ga", 0.0, 0.25, 0.1666], ["Ga", 0.25, 0.0, 0.1666], ["Ga", 0.0, 0.75, 0.1666], ["Ga", 0.25, 0.5, 0.1666], ["Ga", 0.5, 0.25, 0.1666], ["Ga", 0.75, 0.0, 0.1666], ["Ga", 0.5, 0.75, 0.1666], ["Ga", 0.75, 0.5, 0.1666], ["P", 0.125, 0.125, 0.1249], ["P", 0.375, 0.375, 0.1249], ["P", 0.125, 0.625, 0.1249], ["P", 0.375, 0.875, 0.1249], ["P", 0.625, 0.125, 0.1249], ["P", 0.875, 0.375, 0.1249], ["P", 0.625, 0.625, 0.1249], ["P", 0.875, 0.875, 0.1249], ["Ga", 0.0012, 0.0001, 0.0835], ["Ga", 0.2489, 0.2522, 0.0841], ["Ga", 0.9973, 0.5036, 0.0852], ["Ga", 0.2522, 0.7491, 0.0824], ["Ga", 0.5028, 0.9979, 0.0828], ["Ga", 0.7466, 0.2507, 0.0829], ["Ga", 0.5004, 0.5012, 0.0813], ["Ga", 0.7503, 0.7491, 0.0815], ["P", 0.1242, 0.3839, 0.0447], ["P", 0.3741, 0.1261, 0.0439], ["P", 0.1233, 0.8735, 0.0411], ["P", 0.38, 0.6314, 0.0372], ["P", 0.616, 0.367, 0.0393], ["P", 0.8801, 0.1296, 0.0419], ["P", 0.6298, 0.8768, 0.0371], ["P", 0.8747, 0.619, 0.0411], ["Ga", 0.9818, 0.2807, 0.004], ["Ga", 0.257, 0.9949, 0.0032], ["Ga", 0.0099, 0.7353, 0.001], ["Ga", 0.2405, 0.5088, 0.0005], ["Ga", 0.5062, 0.2236, 0.9963], ["Ga", 0.7462, 0.0227, 0.9995], ["Ga", 0.4825, 0.7791, 0.9943], ["Ga", 0.7569, 0.4796, 0.0011], ["O", 0.5259, 0.7181, 0.9399], ["O", 0.1501, 0.5058, 0.8108], ["B", 0.6996, 0.1646, 0.688], ["O", 0.7065, 0.2397, 0.5517], ["O", 0.4875, 0.1944, 0.5133], ["O", 0.7732, 0.7209, 0.8001], ["B", 0.6439, 0.53, 0.7589], ["O", 0.1619, 0.8587, 0.6769], ["O", 0.6688, 0.147, 0.7295], ["B", 0.5844, 0.5988, 0.9405], ["O", 0.7361, 0.7913, 0.8922], ["O", 0.2337, 0.3746, 0.7377], ["Hf", 0.6513, 0.136, 0.4985], ["O", 0.9689, 0.8179, 0.6463], ["O", 0.0461, 0.8872, 0.8785], ["O", 0.2887, 0.6578, 0.7214], ["O", 0.5661, 0.737, 0.8295], ["Hf", 0.0668, 0.3178, 0.8238], ["O", 0.7744, 0.5142, 0.7484], ["O", 0.5453, 0.4497, 0.5023], ["O", 0.92, 0.8547, 0.5284], ["Hf", 0.1467, 0.6745, 0.6856], ["O", 0.657, 0.5441, 0.8078], ["O", 0.1905, 0.1846, 0.7076], ["O", 0.5622, 0.9902, 0.9066], ["B", 0.2391, 0.1773, 0.5996], ["O", 0.936, 0.864, 0.4451], ["B", 0.7377, 0.6555, 0.6292], ["O", 0.7578, 0.7031, 0.4747], ["Hf", 0.991, 0.7802, 0.5844], ["O", 0.3679, 0.531, 0.8007], ["O", 0.0629, 0.2632, 0.9552], ["O", 0.6396, 0.1371, 0.9768], ["O", 0.1981, 0.7176, 0.8134], ["O", 0.4621, 0.2901, 0.7054], ["Hf", 0.0452, 0.0782, 0.7308], ["Hf", 0.4178, 0.2228, 0.8362], ["O", 0.5151, 0.9781, 0.4755], ["B", 0.1808, 0.1266, 0.469], ["Hf", 0.8021, 0.9166, 0.6559], ["O", 0.2873, 0.4151, 0.5398], ["O", 0.7371, 0.2692, 0.801], ["Hf", 0.1969, 0.8052, 0.8674], ["O", 0.083, 0.1186, 0.4439], ["O", 0.14, 0.6364, 0.9763], ["O", 0.6677, 0.0625, 0.7953], ["O", 0.7073, 0.7706, 0.6398], ["O", 0.7367, 0.3015, 0.4696], ["B", 0.108, 0.6187, 0.9345], ["Hf", 0.7165, 0.4886, 0.4842], ["Hf", 0.9362, 0.7215, 0.4806], ["O", 0.85, 0.9264, 0.5891], ["O", 0.7257, 0.2883, 0.6827], ["O", 0.5982, 0.4111, 0.7401], ["O", 0.8331, 0.645, 0.5989], ["O", 0.1318, 0.4408, 0.5896], ["O", 0.5909, 0.3265, 0.6114], ["Hf", 0.5613, 0.8147, 0.8861], ["B", 0.8894, 0.1423, 0.8677], ["O", 0.3081, 0.1447, 0.8818], ["O", 0.8195, 0.0383, 0.8702], ["O", 0.1891, 0.2393, 0.5668], ["Hf", 0.3589, 0.9192, 0.4995], ["O", 0.9957, 0.0086, 0.6742], ["O", 0.2858, 0.4076, 0.9597], ["Hf", 0.8547, 0.5244, 0.8082], ["B", 0.6604, 0.6759, 0.8116], ["O", 0.312, 0.7875, 0.464], ["O", 0.7101, 0.0747, 0.6609], ["O", 0.3867, 0.8543, 0.7801], ["O", 0.2179, 0.0698, 0.9537], ["Hf", 0.402, 0.3459, 0.4991], ["O", 0.457, 0.3542, 0.8782], ["O", 0.3442, 0.9045, 0.559], ["O", 0.1381, 0.8758, 0.5792], ["O", 0.7552, 0.0055, 0.5254], ["O", 0.383, 0.9057, 0.9752], ["O", 0.4211, 0.1927, 0.9486], ["Hf", 0.2974, 0.3516, 0.678], ["Hf", 0.5868, 0.4201, 0.6659], ["Hf", 0.6848, 0.1438, 0.9137], ["Hf", 0.7956, 0.3144, 0.7458], ["O", 0.9759, 0.1685, 0.84], ["O", 0.7681, 0.5173, 0.5425], ["B", 0.6164, 0.065, 0.7571], ["O", 0.6478, 0.1177, 0.4354], ["O", 0.91, 0.1858, 0.7295], ["O", 0.6325, 0.3233, 0.9214], ["Hf", 0.3785, 0.0228, 0.9225], ["O", 0.6909, 0.5534, 0.6464], ["O", 0.1671, 0.4882, 0.6606], ["O", 0.0118, 0.9296, 0.7639], ["O", 0.3618, 0.8679, 0.8854], ["O", 0.0097, 0.5497, 0.9265], ["B", 0.2043, 0.3663, 0.5656], ["O", 0.8061, 0.8662, 0.714], ["O", 0.4212, 0.4728, 0.6582], ["O", 0.5503, 0.5251, 0.9092], ["O", 0.2254, 0.0314, 0.4911], ["O", 0.1026, 0.6434, 0.619], ["Hf", 0.9051, 0.7895, 0.7561], ["O", 0.9442, 0.3884, 0.779], ["B", 0.6752, 0.1716, 0.8168], ["O", 0.1795, 0.6711, 0.9052], ["O", 0.2686, 0.3394, 0.8218], ["O", 0.8984, 0.5174, 0.4624], ["B", 0.2428, 0.9454, 0.5795], ["O", 0.2478, 0.2362, 0.4685], ["Hf", 0.4012, 0.6796, 0.7667], ["O", 0.9569, 0.6339, 0.5422], ["B", 0.8501, 0.5894, 0.5602], ["O", 0.4069, 0.0504, 0.8112], ["B", 0.1348, 0.5219, 0.6207], ["O", 0.2862, 0.2463, 0.6304], ["O", 0.9921, 0.6521, 0.8038], ["B", 0.5018, 0.321, 0.7438], ["O", 0.8683, 0.3792, 0.9743], ["O", 0.1195, 0.3318, 0.8857], ["B", 0.2736, 0.4595, 0.8099], ["B", 0.1139, 0.6273, 0.8082], ["O", 0.662, 0.5831, 0.9712], ["O", 0.5678, 0.6282, 0.7473], ["B", 0.65, 0.2848, 0.5813], ["O", 0.0075, 0.6823, 0.7214], ["B", 0.8355, 0.9361, 0.5466], ["O", 0.0913, 0.6496, 0.4443], ["O", 0.6251, 0.5684, 0.4334], ["O", 0.1275, 0.2075, 0.7746], ["O", 0.8047, 0.0132, 0.9467], ["Hf", 0.9611, 0.3784, 0.9157], ["Hf", 0.2357, 0.2588, 0.9304], ["B", 0.4345, 0.9694, 0.7815], ["O", 0.9211, 0.4335, 0.8556], ["O", 0.6097, 0.1799, 0.8527], ["B", 0.0515, 0.8993, 0.6649], ["O", 0.3928, 0.3889, 0.4368], ["O", 0.9451, 0.801, 0.956], ["O", 0.5151, 0.0001, 0.7489], ["O", 0.4742, 0.2749, 0.7798], ["Hf", 0.882, 0.8877, 0.9089], ["B", 0.1885, 0.2606, 0.7418], ["O", 0.2438, 0.0532, 0.6007], ["O", 0.8537, 0.2267, 0.8981], ["B", 0.5476, 0.3959, 0.9028]]}, "definitions": "The barrier for holes is the channel's valence edge less the insulator's, and that for electrons is the insulator's conduction edge less the channel's. By our own rule, the glass's valence edge passes over one filled level for every 20 anions, which in oxides usually puts it 0.2 to 0.7 eV under the highest, and with nitrogen can put it further. Its conduction edge passes over up to as many empty levels that are spread over fewer than ten atoms.", "run_times": ["r²SCAN and HSE06 on the channel's crystal in our DFT code (8 atoms): 15 s on 16 vCPUs (AMD EPYC).", "melt, quench and vibrations of the glass with PET-MAD, 6 runs (110 atoms): 899 to 1,088 s each on 4 vCPUs (Intel Xeon).", "r²SCAN relaxation of the glass in our DFT code, 6 runs (110 atoms): 247 to 1,365 s each on 16 vCPUs (AMD EPYC, Intel Xeon).", "levels of the glass in our DFT code, once with HSE06 and twice with dielectric-dependent PBE0, 6 runs (110 atoms): 320 to 625 s each on 16 vCPUs (AMD EPYC, Intel Xeon).", "melt and quench of the insulator on the channel with PET-MAD, 10 runs (232 atoms): 1,276 to 3,307 s each on 16 vCPUs (AMD EPYC).", "r²SCAN relaxation of the stack in our DFT code, 10 runs (232 atoms): 201 to 681 s each on 16 vCPUs (AMD EPYC, Intel Xeon)."]}